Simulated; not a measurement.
{"fragment": "SiHCl", "formula": "SiHCl", "face": "CoSi₂(111)", "about": "Part of a network of reactions for the thermal atomic layer deposition of CoSi2 on itself. The slab was cut from the crystal at rev-vdW-DF2's lattice (a = 5.349 Å), and is 10.7 Å thick, with its lowest 50% of atoms held and Si outermost. In rev-vdW-DF2 it had the lowest surface energy of 18 endings of 9 low-index faces that aren't polar, each in its smallest cell, at chemical potentials midway between those of the film's equilibria with its two neighbouring solids. In rev-vdW-DF2's tests of this slab with Cl, CO and an adatom, a finer k-mesh than the energies' moved an energy of adsorption by up to 0.02 eV (1.6%), a wider cell (where the site was the same) by 0.01 eV (1.2%), and more held layers by 0.09 eV (7.5%), where the percentages are of those energies' mean size.", "method": "Plane-wave PAW DFT. rev-vdW-DF2 made the structures and vibrations, from starts that learned potentials proposed, and r²SCAN+rVV10, optB88-vdW and RPBE are single points on those structures. optB88-vdW is close kin to rev-vdW-DF2, so their agreement shows little, and RPBE has no dispersion, so it binds large fragments too weakly. A star marks what is adsorbed. Each fragment is alone in its cell on a clean face, where a film that grows is crowded and rough. Energies are electronic, with no zero-point energy unless they say so. The slab is Co36Si72, with its lowest 54 atoms held, in a cell of 1.12 nm² by 27.5 Å, with a dipole correction. Its k-mesh is 2×2 shifted for structures and 3×3 shifted for energies, which are extrapolated from a Gaussian smearing of 0.2 eV. Each energy had a search for lower electronic states. rev-vdW-DF2's also tested for a magnet, and the other methods have spin only where it found one. Free molecules and solids were relaxed in rev-vdW-DF2 too, in cells and meshes of their own, and each method has one cutoff for them and the slab. Atoms count as bonded within 1.22 times the sum of their covalent radii plus 0.1 Å, and hollows of different stacking aren't told apart. Wavenumbers are with the slab held still, so by the reduced mass the stretch of a bond to one of its atoms is too low, by up to about half where that atom is much the lighter.", "search": "The learned potential PET-MAD relaxed 40 starts, which were made by docking it at random sites. It then tried 16 changes to the lowest. Another learned potential relaxed 96 more starts. DFT relaxed 4 of the proposed structures.", "known_errors": ["Against 9 binding energies of H, O and small molecules on Ru, Rh and Ir, derived from measurements, the mean absolute error was 0.33 eV (29% of the mean size) in rev-vdW-DF2, 0.49 (43%) in r²SCAN+rVV10, 0.33 (29%) in optB88-vdW and 0.29 (25%) in RPBE. In rev-vdW-DF2, all of them were too strong. RPBE's error is mostly that of NH₃ and two alkanes, which it binds too weakly or not at all. In rev-vdW-DF2, 7 differences between them of over 0.2 eV (0.61 on average) were 25% off, and 100% had the right sign. So rev-vdW-DF2 missed our pass mark (0.2 eV and 25%, with differences under 50% off and 85% right in sign). Trends between faces are barely tested. No measured case had a halogen, a precursor or a large ligand, or was on Mo or a compound.", "A random 75 early fragments were searched again, about three times as hard and from another seed. In rev-vdW-DF2 that found a state over 0.1 eV lower (3% of a mean formation energy) in 6 of them, by at most 0.8 eV. The larger ones among them had had about 50 to 65 starts on PET-MAD, where later ones have 112."], "first_starts_that_became_something_else_on_PET-MAD": {"SiH* + Cl*": 3, "Cl* + H* + Si*": 1}, "formation_energy_eV": {"reaction": "SiH4(g) + HCl(g) → SiHCl* + 2 H2(g)", "rev-vdW-DF2": -1.7, "r²SCAN+rVV10": -1.9, "optB88-vdW": -1.63, "RPBE": -1.17, "range": "0.73 eV, 46% of their mean size (0.27 eV without RPBE)", "signs": "agree"}, "in_rev-vdW-DF2": {"bonded": "Si to 1 Co and 2 Si", "bonds_to_the_slab_Å": {"Si1–Co(s)": [2.25], "Si1–Si(s)": [2.43, 2.64]}, "own_bonds_Å": {"Si1–H2": 1.49, "Si1–Cl3": 2.08}, "bader_charge_e": 0.09, "bader_charges_e": {"Si1": 1.43, "H2": -0.61, "Cl3": -0.74}, "work_function_eV": {"clean": 5.15, "with_it": 5.16}, "d_band_centre_of_the_bonded_atoms_when_clean_eV": -1.26, "largest_move_of_a_slab_atom_Å": 0.11, "wavenumbers_cm-1": "35 55 135 175 275 471 524 749 2134", "structure_Å": "Si1 0.00 0.00 1.56; H2 0.23 -1.32 2.21; Cl3 -0.13 1.36 3.13; Co(s) 0.16 0.67 -0.58; Si(s) 2.09 -0.44 0.02; Si(s) -1.85 -0.45 0.05"}, "doubts": ["Some of these results are doubtful; see the notes after them."], "notes_on_the_results": {"doubts": ["In DFT 1 of its 4 starts didn't stay whole, and the lowest of those became SiCl* + H*, so this minimum may be a high and short-lived one, whose energy is no guide to how strongly the face binds it."]}, "run_times": ["a search for a fragment's poses with the learned potential PET-MAD (111 atoms): 219 s on 16 vCPUs (AMD EPYC).", "relaxations with a learned potential, and not DFT (111 atoms): 7 s on one shared H100.", "rev-vdW-DF2 relaxation of a slab, 5 runs (108 to 111 atoms): 32 to 206 s each on 16 vCPUs (AMD EPYC).", "rev-vdW-DF2 single point on a slab, with a search for lower electronic states, 3 runs (108 to 111 atoms): 19 to 465 s each on 16 vCPUs (AMD EPYC).", "r²SCAN+rVV10 single point on a slab, with a search for lower electronic states, 2 runs (108 to 111 atoms): 115 to 245 s each on 16 vCPUs (AMD EPYC).", "optB88-vdW single point on a slab, with a search for lower electronic states, 2 runs (108 to 111 atoms): 45 to 74 s each on 16 vCPUs (AMD EPYC).", "RPBE single point on a slab, with a search for lower electronic states, 2 runs (108 to 111 atoms): 34 to 52 s each on 16 vCPUs (AMD EPYC).", "rev-vdW-DF2 force constants of an adsorbate by finite differences in the DFT code (111 atoms): 442 s on 16 vCPUs (AMD EPYC)."]}